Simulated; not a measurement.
{"formula": "Cs4HF3", "space_group": "Pm-3m", "property": "band gap", "method": {"name": "HSE06, without phonons or spin–orbit coupling, but for the values that name the coupling", "program": "dft", "known_error": "In our tests on 150 semiconductors to which it gave 1 to 4 eV, HSE06 missed the measured gap by 0.3 eV on average, and was up to about 1 eV too narrow in ionic ones."}, "values": {"band_gap_eV": 3.84, "gap_type": "indirect", "valence_top_at": "R", "conduction_bottom_at": "Γ", "least_direct_gap_eV": 3.92, "least_direct_gap_at": "R", "band_gap_with_spin_orbit_eV": 3.84}, "structure": {"cell": {"a": 5.998}, "sites": [["Cs", "1a", 0, 0, 0], ["Cs", "3c", 0, 0.5, 0.5], ["H", "1b", 0.5, 0.5, 0.5], ["F", "3d", 0.5, 0, 0]], "relaxed_in": "r²SCAN+rVV10", "starting_structure": "a calculated one from the Alexandria database"}, "ground_state": {"method": "r²SCAN+rVV10", "program": "dft", "energy_above_hull_meV_per_atom": 7, "band_gap_eV": 2.97, "magnetic_order": "none"}, "notes_on_the_results": {"notes": ["Spin–orbit coupling doesn't change the gap in r²SCAN on this structure, and so is taken not to change HSE06's."]}, "run_times": {"this_property": ["HSE06 single point (8 atoms, 54 k-points): 6 s on 16 vCPUs (Intel Xeon).", "r²SCAN single point, 2 runs (8 atoms): 8 s (54 k-points) and 8 s (256 k-points) on 4 vCPUs (Intel Xeon).", "r²SCAN single point with band energies, 2 runs (8 atoms, 54 k-points): 8 s (bands at 19 k-points) and 8 s (bands at 4 k-points) on 4 vCPUs (Intel Xeon).", "r²SCAN+SOC single point with band energies (8 atoms, 54 k-points, with a search for the band edges over many further k-points): 9 s on 16 vCPUs (Intel Xeon).", "Together these used 6.1 vCPU-minutes.", "Of these, the runs added for a study of the band edges with spin–orbit coupling (methods run: r²SCAN, r²SCAN+SOC) used 4.5 vCPU-minutes.", "A calculation may also rest on runs that weren't added for it."]}}